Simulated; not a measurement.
{"series": "Sb on Zn's site in different crystals, at a charge of +2, as a scatterer of heat", "what_changes": "the host, in order of its own conductivity", "about": "These values are gathered from the members' own records, and the series may have further members that aren't given here. A pair of members is compared in the methods that have both. The methods disagree on it if two put it in opposite orders, each by more than any stated margin, and it's otherwise too close to tell if one is within that margin. Signs are counted likewise. A percentage is null where the mean size is within the margin. Agreement between methods doesn't show that they're right.", "quantities": [{"quantity": "the thermal resistivity that 1e20 defects per cm³ add at 300 K, in m K/kW", "methods_and_checks": ["Each value is from VASP's force constants in that method, our T-matrix for one defect, and phono3py's Boltzmann equation, with our own sum over the three lowest branches. HSE06 and PBEsol take part of their force constants from r²SCAN, so the three aren't independent. Scattering by free carriers is left out, and for dopants that give them the measured added resistivity is typically four times r²SCAN's. For other impurities r²SCAN's is typically off by a factor of 1.6, either way. Both missed our pass mark of 1.5. Defects nearly always lower the conductivity, so the tally of signs says little here."], "members": [{"member": "ordered InGaZnO4", "r²SCAN": 34.3, "HSE06": 34.1, "PBEsol": 19.2}, {"member": "ZnO", "r²SCAN": 32.3, "HSE06": 31.6, "PBEsol": 26.8}], "agreement": {"all methods": {"on_each_member's_sign": {"agree": 2, "disagree": 0}, "on_each_pair's_order": {"agree": 0, "disagree": 1}}, "HSE06 against r²SCAN": {"on_each_member's_sign": {"agree": 2, "disagree": 0}, "on_each_pair's_order": {"agree": 1, "disagree": 0}, "mean_difference": -0.45, "mean_absolute_difference_as_percent_of_the_mean_size": 1.4, "mean_absolute_difference_in_changes_between_members_as_percent_of_their_mean_size": 25.0}, "PBEsol against r²SCAN": {"on_each_member's_sign": {"agree": 2, "disagree": 0}, "on_each_pair's_order": {"agree": 0, "disagree": 1}, "mean_difference": -10.3, "mean_absolute_difference_as_percent_of_the_mean_size": 30.9, "mean_absolute_difference_in_changes_between_members_as_percent_of_their_mean_size": 480.0}}}, {"quantity": "the fall in the conductivity, as a mean over directions, at 300 K with 1e20 defects per cm³, in per cent", "methods_and_checks": ["Each value is from VASP's force constants in that method, our T-matrix for one defect, and phono3py's Boltzmann equation, with our own sum over the three lowest branches. HSE06 and PBEsol take part of their force constants from r²SCAN, so the three aren't independent. Scattering by free carriers is left out, and for dopants that give them the measured added resistivity is typically four times r²SCAN's. For other impurities r²SCAN's is typically off by a factor of 1.6, either way. Both missed our pass mark of 1.5. Defects nearly always lower the conductivity, so the tally of signs says little here."], "members": [{"member": "ordered InGaZnO4", "r²SCAN": 45.8, "HSE06": 46.5, "PBEsol": 30.9}, {"member": "ZnO", "r²SCAN": 59.5, "HSE06": 62.0, "PBEsol": 54.1}], "agreement": {"margin": 1.0, "all methods": {"on_each_member's_sign": {"agree": 2, "disagree": 0}, "on_each_pair's_order": {"agree": 1, "disagree": 0}}, "HSE06 against r²SCAN": {"on_each_member's_sign": {"agree": 2, "disagree": 0}, "on_each_pair's_order": {"agree": 1, "disagree": 0}, "mean_difference": 1.6, "mean_absolute_difference_as_percent_of_the_mean_size": 3.0, "mean_absolute_difference_in_changes_between_members_as_percent_of_their_mean_size": 13.1}, "PBEsol against r²SCAN": {"on_each_member's_sign": {"agree": 2, "disagree": 0}, "on_each_pair's_order": {"agree": 1, "disagree": 0}, "mean_difference": -10.1, "mean_absolute_difference_as_percent_of_the_mean_size": 19.3, "mean_absolute_difference_in_changes_between_members_as_percent_of_their_mean_size": 69.3}}}, {"quantity": "the guest's mean stiffness against being moved alone, as a change in per cent from that of the atom that it replaces", "methods_and_checks": ["Each value is from VASP's force constants in that method, our T-matrix for one defect, and phono3py's Boltzmann equation, with our own sum over the three lowest branches. HSE06 and PBEsol take part of their force constants from r²SCAN, so the three aren't independent. Scattering by free carriers is left out, and for dopants that give them the measured added resistivity is typically four times r²SCAN's. For other impurities r²SCAN's is typically off by a factor of 1.6, either way. Both missed our pass mark of 1.5."], "members": [{"member": "ordered InGaZnO4", "r²SCAN": 135.0, "HSE06": 142.0, "PBEsol": 144.0}, {"member": "ZnO", "r²SCAN": 115.0, "HSE06": 135.0, "PBEsol": 114.0}], "agreement": {"margin": 2.0, "all methods": {"on_each_member's_sign": {"agree": 2, "disagree": 0}, "on_each_pair's_order": {"agree": 1, "disagree": 0}}, "HSE06 against r²SCAN": {"on_each_member's_sign": {"agree": 2, "disagree": 0}, "on_each_pair's_order": {"agree": 1, "disagree": 0}, "mean_difference": 13.5, "mean_absolute_difference_as_percent_of_the_mean_size": 10.8, "mean_absolute_difference_in_changes_between_members_as_percent_of_their_mean_size": 65.0}, "PBEsol against r²SCAN": {"on_each_member's_sign": {"agree": 2, "disagree": 0}, "on_each_pair's_order": {"agree": 1, "disagree": 0}, "mean_difference": 4.0, "mean_absolute_difference_as_percent_of_the_mean_size": 4.0, "mean_absolute_difference_in_changes_between_members_as_percent_of_their_mean_size": 50.0}}}]}